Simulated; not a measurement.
{"formula": "Pb5MnS6", "space_group": "C2/m", "property": "orbital make-up of the electronic states", "method": {"name": "r²SCAN+rVV10, with Löwdin's projections of the states", "program": "our DFT code", "known_error": "In our tests on 61 crystals, our DFT code and VASP agreed within 0.05 eV on a centre and 1 point on a share nine times in ten, but another choice of orbitals often changes a share by 10 to 60% of itself, and typically moves a centre by 0.1 eV, or by 0.3 for an early metal's d and 0.7 for a metal's p."}, "notes": ["Our DFT code projects the states on free atoms' orbitals, made orthogonal by Löwdin's method, and our own script averages over energy, so counts and shares are approximate.", "A shell's centre is the mean energy of the middle 80% of its filled states, over all its element's atoms, and its marks are the means around their 10% and 90% points. Its count includes its share of the bonds, so a formally empty shell has one too.", "Energies are from the valence-band top, and states are counted down to −12 eV, or −17 for Pb 6s, Pb 6p and S 3p. A shell may have gaps between its marks, so its centre is a mean and needn't be a level. Weight in a distant band can pull a mark far out, and the centre too.", "The shares of the highest filled and the lowest empty state are means over any states that are degenerate with them. Those within 0.3 eV can differ, since a flatter band nearby can outweigh that state.", "The rest of the states lies in shells that aren't named, such as most elements' outer s, or in no orbital, as between the atoms. Most metals' empty p shells aren't projected on, so their neighbours' counts and shares take in part of that weight.", "These states are calculated without spin–orbit coupling, which would split Pb 6p.", "The remaining notes are on the crystal's structure and ground state.", "Without spin–orbit coupling, the gap in r²SCAN+rVV10 of a compound of Pb, Bi or Po can be far wider than the real one, as it is in PbTe and Bi₂Te₃.", "With spin–orbit coupling a gap in r²SCAN+rVV10 is usually too narrow, so it needn't be nearer the real one than the gap without.", "r²SCAN+rVV10 can choose the wrong magnetic order, or give one to a crystal that really has none."], "structure": {"cell": {"a": 7.169, "b": 12.27, "c": 7.14, "beta": 109.36}, "sites": [["Pb", "2a", 0, 0, 0], ["Pb", "4g", 0, 0.3345, 0], ["Pb", "4h", 0, 0.1689, 0.5], ["Mn", "2d", 0, 0.5, 0.5], ["S", "4i", 0.2722, 0, 0.7482], ["S", "8j", 0.2253, 0.3491, 0.7259]], "relaxed_in": "r²SCAN+rVV10", "starting_structure": "a calculated one from the Alexandria database"}, "values": {"filled_shells": {"Pb 6s": {"electrons_per_atom": 1.9, "centre_eV": -7.17, "lower_mark_eV": -9.8, "upper_mark_eV": -1.4}, "Pb 6p": {"electrons_per_atom": 1.5, "centre_eV": null, "lower_mark_eV": null, "upper_mark_eV": -1.4}, "Mn 3d": {"electrons_per_atom": 5.3, "centre_eV": -2.81, "lower_mark_eV": -3.9, "upper_mark_eV": -1.0}, "S 3p": {"electrons_per_atom": 4.7, "centre_eV": -2.6, "lower_mark_eV": -5.4, "upper_mark_eV": -0.8}}, "shares_within_0.3_eV_of_the_valence_band_top_percent": {"S 3p": 63, "Pb 6s": 15, "Mn 3d": 12, "Pb 6p": 6, "the rest": 3}, "shares_within_0.3_eV_of_the_conduction_band_bottom_percent": {"Pb 6p": 66, "S 3p": 11, "Mn 3d": 1, "Pb 6s": 1, "the rest": 21}, "shares_of_the_highest_filled_state_percent": {"S 3p": 65, "Pb 6s": 18, "Mn 3d": 12, "Pb 6p": 3, "the rest": 2}, "shares_of_the_lowest_empty_state_percent": {"Pb 6p": 70, "S 3p": 7, "the rest": 23}}, "ground_state": {"method": "r²SCAN+rVV10", "program": "our DFT code", "energy_above_hull_meV_per_atom": 35, "magnetic_order": "antiferromagnetic"}, "notes_on_the_results": {"notes": ["Part of Pb 6p lies far down, among the s bands, which pull its lower mark down to −12.7 eV, and can pull its centre too, which comes out at −4.51 eV, so neither is given as a value."]}, "run_times": {"this_property": ["Our DFT code, r²SCAN+rVV10 single point with density of states (24 atoms, 48 k-points, 405-point k-mesh for the density of states, spin-polarised): 1.9 min on 16 vCPUs (Intel Xeon)."]}}